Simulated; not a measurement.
{"material": "amorphous Zr₇₄Hf₂₀Ba₆ oxide", "family": "amorphous high-κ oxides", "design": {"base": "Zr", "second": "Hf", "second_percent": 20, "third": "Ba", "third_percent": 6, "fourth": null, "fourth_percent": 0, "nitrogen": 0}, "nominal_atomic_percent": {"Ba": 2.04, "Hf": 6.8, "O": 65.99, "Zr": 25.17}, "method": "One cell of this glass, which learned potentials quenched from the melt and DFT then relaxed. One cell's values scatter about the glass's. Springs kept the hot anions from pairing. So fast a quench leaves more disorder than a real glass has, and the composition may really crystallise or unmix. VASP then calculated the cells in r²SCAN+rVV10 at one k-point, without spin. A cell counts as relaxed if no force is over 0.15 eV/Å. A learned potential proposes how the ions follow a strain or a field, and directions in which it slides are pinned. That can leave one cell's modulus a fifth too high. The moduli are Voigt's averages, an upper bound. Neighbours are counted within 1.32 times the cation's usual distance to its three nearest anions, and their means are over the cations. The mean bond length averages each kind of bond's median. The formation energy is from the elements' crystals and molecules, whose runs had their own cutoff and k-meshes, with no correction. The electrons' responses are plain r²SCAN's. The spectrum is of independent electrons on a finer mesh, with the empty bands raised by HSE06's shift. Tauc's line is fitted where α is 30,000 to 200,000 per cm, and no gap is given where it ends well below the cells' lowest transitions. The index is at 633 nm, from ε∞ in a finite field, with that spectrum's dispersion.", "check_against_measurements": {"summary": "Against measurements on dense films and bulk glasses of oxides and oxynitrides, this method's mean error, and its root-mean-square error in a change, were: density 1% low and 5% (45 cases); Young's modulus 18% low and 21% (29 cases); index 1% high and 3% (34 cases); dielectric constant κ 3% low and 37% (76 cases); Tauc gap 13% low and 23% (31 cases, and 1 with no value). Over amorphous materials of all sorts, they were 1% high and 2% for 50 bond lengths, and 1% high and 13% for 53 coordination numbers. No formation energy or thermal conductivity was compared.", "properties": {"density": {"bar": "met", "least_change_taken_as_resolved": "12%"}, "Young's modulus": {"bar": "missed, with an error in a change of 21% (23% among films), against a bar of 11% and 64% for predicting no change", "least_change_taken_as_resolved": "26%"}, "refractive index": {"bar": "missed, with an error in a change of 4.1% among films, against a bar of 3.5% and 19% for predicting no change", "least_change_taken_as_resolved": "7%"}, "dielectric constant κ": {"bar": "missed, with an error in a change of 37% (45% among films), against a bar of 15% and 90% for predicting no change", "least_change_taken_as_resolved": "57%"}, "Tauc gap": {"bar": "missed, with an error in a change of 23%, against a bar of 9% and 39% for predicting no change", "least_change_taken_as_resolved": "26%"}, "mean bond length": {"bar": "missed, with an error in a change of 2.7% among films, against a bar of 2% and 22% for predicting no change", "least_change_taken_as_resolved": "4%"}, "mean coordination number": {"bar": "missed, with an error in a change of 13% (15% among films), against a bar of 10% and 69% for predicting no change", "least_change_taken_as_resolved": "17%"}}}, "known_limit": "In the comparison with measurements, five of nine films with much La or Zr had a calculated κ of 1.6 to 1.8 times the measured one, though two of LaLuO₃ had a third too little. So a rise in κ that comes from adding either may not be real.", "atoms_in_the_cell": {"Ba": 2, "Hf": 7, "O": 66, "Zr": 25}, "density_g_per_cm3": 6.22, "youngs_modulus_gpa": 120.818, "mean_coordination": 6.441, "mean_bond_length_angstrom": 2.167, "formation_energy_ev_per_atom": -3.654, "static_dielectric_constant": 21.837, "refractive_index": 2.132, "tauc_gap_ev": 5.154, "bulk_modulus_gpa": 117.607, "shear_modulus_gpa": 45.462, "electronic_dielectric_constant": 4.399, "hse06_gap_between_levels_at_gamma_ev": 5.067, "failures": [], "structure_from_the_learned_potential": {"cubic_cell_side_angstrom": 10.937, "positions_angstrom": {"Ba": [[5.468, 4.106, 1.046], [3.43, 2.825, 8.782]], "Hf": [[1.844, 5.378, 0.13], [0.19, 8.049, 0.728], [9.862, 6.177, 9.287], [8.323, 9.117, 8.976], [6.871, 5.201, 8.337], [2.945, 10.686, 5.901], [8.436, 9.496, 3.361]], "O": [[6.696, 9.187, 7.739], [8.566, 2.233, 0.012], [2.948, 5.363, 9.353], [9.048, 10.325, 7.318], [10.386, 9.674, 1.689], [1.521, 3.147, 4.983], [3.33, 6.425, 4.039], [10.73, 4.633, 10.631], [8.261, 7.858, 2.209], [5.697, 1.373, 2.052], [4.521, 9.435, 6.442], [5.879, 0.437, 10.224], [1.233, 0.432, 4.877], [8.067, 5.302, 1.232], [4.225, 0.607, 4.667], [0.092, 1.078, 2.497], [6.381, 8.951, 3.51], [6.131, 3.511, 9.403], [6.398, 0.982, 7.738], [9.009, 5.758, 3.886], [4.53, 9.328, 1.412], [5.722, 6.746, 1.886], [0.202, 1.697, 10.827], [8.259, 7.97, 5.032], [2.362, 9.049, 4.659], [0.262, 8.168, 6.225], [6.961, 8.989, 10.729], [6.291, 4.122, 6.633], [5.775, 6.109, 10.15], [3.361, 2.747, 2.579], [2.989, 0.879, 10.645], [8.186, 5.666, 6.511], [3.656, 0.632, 7.562], [7.997, 10.893, 1.969], [2.435, 3.483, 0.065], [1.89, 8.559, 1.971], [0.759, 3.126, 8.151], [0.369, 6.27, 1.658], [8.975, 10.64, 10.09], [0.787, 3.683, 2.488], [5.726, 7.044, 5.083], [3.951, 9.136, 9.461], [5.191, 6.234, 7.615], [1.11, 9.421, 10.329], [2.428, 0.122, 2.003], [7.504, 10.489, 5.077], [2.595, 7.59, 7.601], [3.117, 5.371, 1.805], [7.872, 6.933, 9.055], [4.21, 3.711, 4.655], [0.806, 6.923, 9.937], [10.009, 3.816, 5.651], [9.754, 1.163, 5.452], [10.774, 5.847, 7.466], [8.734, 4.483, 9.041], [7.003, 2.223, 4.956], [0.683, 5.936, 4.893], [10.273, 9.574, 4.23], [8.777, 2.027, 8.157], [6.467, 4.831, 3.941], [9.36, 7.503, 10.872], [1.308, 10.274, 7.349], [10.007, 8.175, 8.434], [2.81, 5.226, 6.301], [9.16, 3.256, 3.236], [3.17, 7.236, 0.192]], "Zr": [[0.868, 4.321, 6.551], [7.312, 7.079, 0.313], [4.068, 6.946, 9.194], [4.91, 5.296, 5.734], [7.08, 6.765, 3.495], [2.099, 7.222, 5.594], [2.533, 4.373, 3.588], [1.049, 8.547, 8.435], [6.123, 10.535, 1.14], [7.94, 0.998, 6.415], [1.893, 1.966, 1.24], [1.082, 10.114, 3.147], [9.805, 4.864, 2.11], [5.06, 10.396, 8.318], [2.907, 9.942, 0.255], [7.99, 4.06, 5.07], [10.185, 2.953, 9.491], [10.796, 2.344, 4.134], [9.762, 6.656, 5.7], [3.751, 7.362, 2.128], [9.647, 0.579, 0.787], [7.215, 1.861, 9.466], [10.643, 10.302, 6.09], [5.124, 2.043, 3.849], [6.304, 8.912, 5.626]]}}, "structure_relaxed_by_dft": {"cubic_cell_side_angstrom": 10.908, "positions_angstrom": {"Ba": [[5.422, 4.082, 1.032], [3.455, 2.816, 8.757]], "Hf": [[1.831, 5.383, 0.143], [0.118, 8.061, 0.745], [9.836, 6.182, 9.239], [8.309, 9.085, 8.972], [6.865, 5.139, 8.312], [2.969, 10.645, 5.887], [8.463, 9.47, 3.328]], "O": [[6.674, 9.098, 7.732], [8.551, 2.293, 0.053], [2.877, 5.349, 9.29], [9.01, 10.295, 7.32], [10.298, 9.668, 1.725], [1.528, 3.117, 5.006], [3.426, 6.394, 4.08], [10.697, 4.639, 10.608], [8.27, 7.833, 2.164], [5.654, 1.365, 2.02], [4.504, 9.367, 6.434], [5.786, 0.403, 10.221], [1.257, 0.423, 4.877], [8.043, 5.301, 1.182], [4.274, 0.559, 4.657], [0.068, 1.076, 2.503], [6.381, 8.952, 3.433], [6.155, 3.438, 9.374], [6.403, 0.915, 7.741], [8.995, 5.733, 3.842], [4.455, 9.293, 1.421], [5.69, 6.736, 1.858], [0.194, 1.707, 10.815], [8.269, 7.964, 4.962], [2.391, 9.016, 4.6], [0.306, 8.153, 6.192], [6.859, 8.955, 10.692], [6.332, 4.093, 6.589], [5.749, 6.034, 10.097], [3.359, 2.751, 2.598], [2.924, 0.895, 10.604], [8.195, 5.681, 6.474], [3.681, 0.624, 7.54], [7.961, 10.893, 1.983], [2.487, 3.504, 0.095], [1.852, 8.532, 1.931], [0.779, 3.114, 8.151], [0.294, 6.273, 1.646], [8.78, 10.711, 10.075], [0.79, 3.666, 2.502], [5.791, 7.037, 5.082], [3.826, 9.093, 9.409], [5.17, 6.156, 7.584], [1.027, 9.435, 10.319], [2.421, 0.143, 2.007], [7.524, 10.465, 5.053], [2.596, 7.542, 7.566], [3.02, 5.394, 1.86], [7.836, 6.893, 9.015], [4.216, 3.666, 4.689], [0.788, 6.934, 9.939], [9.991, 3.811, 5.647], [9.756, 1.161, 5.48], [10.771, 5.859, 7.443], [8.74, 4.484, 8.984], [7.005, 2.214, 4.923], [0.723, 5.907, 4.853], [10.27, 9.563, 4.241], [8.753, 2.025, 8.15], [6.442, 4.818, 3.899], [9.279, 7.64, 10.736], [1.336, 10.239, 7.35], [9.99, 8.163, 8.36], [2.811, 5.192, 6.269], [9.13, 3.228, 3.225], [3.191, 7.166, 0.189]], "Zr": [[0.888, 4.313, 6.56], [7.258, 7.055, 0.28], [4.046, 6.895, 9.154], [4.917, 5.291, 5.698], [7.072, 6.757, 3.448], [2.124, 7.205, 5.573], [2.533, 4.363, 3.633], [1.069, 8.511, 8.428], [6.081, 10.464, 1.199], [7.924, 1.021, 6.403], [1.891, 1.986, 1.25], [1.09, 10.09, 3.151], [9.774, 4.809, 2.055], [5.051, 10.325, 8.322], [2.854, 9.931, 0.237], [7.979, 4.068, 5.036], [10.149, 2.95, 9.457], [10.772, 2.333, 4.147], [9.752, 6.652, 5.643], [3.727, 7.365, 2.146], [9.596, 0.63, 0.819], [7.212, 1.753, 9.497], [10.627, 10.272, 6.112], [5.129, 2.034, 3.842], [6.306, 8.912, 5.596]]}}, "run_times": ["melt and quench on the learned potential PET-MAD-S 1.6 (with VASP's single points, to correct its pressure), 6 runs (97 to 103 atoms): 7,470 to 9,944 s each on 4 vCPUs (AMD EPYC).", "r²SCAN+rVV10 relaxation in VASP, 6 runs (97 to 103 atoms): 342 to 1,683 s each on 16 vCPUs (AMD EPYC, Intel Xeon).", "r²SCAN response to a field in VASP, 4 runs (100 to 103 atoms): 2,656 to 3,614 s each on 16 vCPUs (AMD EPYC).", "r²SCAN+rVV10 force constants in VASP, 4 runs (100 to 103 atoms): 708 to 1,315 s each on 16 vCPUs (AMD EPYC).", "r²SCAN+rVV10 elastic constants in VASP, 6 runs (97 to 103 atoms): 1,000 to 1,953 s each on 16 vCPUs (AMD EPYC, Intel Xeon).", "HSE06 levels in VASP, 4 runs (100 to 103 atoms): 354 to 652 s each on 16 vCPUs (AMD EPYC).", "r²SCAN optical spectrum in VASP, 4 runs (100 to 103 atoms): 585 to 2,202 s each on 16 vCPUs (AMD EPYC, Intel Xeon)."]}